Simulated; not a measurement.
{"formula": "Cs2CuI3", "space_group": "C2/c", "property": "orbital make-up of the electronic states", "method": {"name": "r²SCAN+rVV10, with Löwdin's projections of the states", "program": "our DFT code", "known_error": "In our tests on 61 crystals, our DFT code and VASP agreed within 0.05 eV on a centre and 1 point on a share nine times in ten, but another choice of orbitals often changes a share by 10 to 60% of itself, and typically moves a centre by 0.1 eV, or by 0.3 for an early metal's d and 0.7 for a metal's p."}, "notes": ["Our DFT code projects the states on free atoms' orbitals, made orthogonal by Löwdin's method, and our own script averages over energy, so counts and shares are approximate.", "A shell's centre is the mean energy of the middle 80% of its filled states, over all its element's atoms, and its marks are the means around their 10% and 90% points. Its count includes its share of the bonds, so a formally empty shell has one too.", "Energies are from the valence-band top, and states are counted down to −12 eV, or −17 for Cs 5p and I 5p. A shell may have gaps between its marks, so its centre is a mean and needn't be a level. Weight in a distant band can pull a mark far out, and the centre too.", "The shares of the highest filled and the lowest empty state are means over any states that are degenerate with them. Those within 0.3 eV can differ, since a flatter band nearby can outweigh that state.", "The empty d shell of Cs isn't projected on, so the other atoms' shares take in part of that weight.", "These states are calculated without spin–orbit coupling, which would split Cs 5p and I 5p.", "The remaining notes are on the crystal's structure and ground state.", "r²SCAN binds monovalent Cu in halides too weakly against divalent Cu and the metal, by 0.3 to 0.5 eV for each Cu atom in our tests against measurement. So it makes the real CuCl, CuBr and CuI unstable, and halides with less Cu too stable.", "r²SCAN+rVV10 puts Cu's and Ag's filled d levels too high, so such a compound's gap is typically 1 to 2 eV too narrow, and can close."], "caution": "Some of these results are doubtful; see the notes after them.", "structure": {"cell": {"a": 12.018, "b": 9.214, "c": 10.219, "beta": 113.93}, "sites": [["Cs", "8f", 0.1531, 0.2053, 0.1559], ["Cu", "4e", 0, 0.5836, 0.25], ["I", "4e", 0, 0.8588, 0.25], ["I", "8f", 0.1523, 0.4418, 0.4564]], "relaxed_in": "r²SCAN+rVV10", "starting_structure": "a calculated one from the Alexandria database"}, "values": {"filled_shells": {"Cs 5p": {"electrons_per_atom": 6.0, "centre_eV": -8.32, "lower_mark_eV": -8.4, "upper_mark_eV": -8.2}, "Cu 3d": {"electrons_per_atom": 9.9, "centre_eV": -0.97, "lower_mark_eV": -2.5, "upper_mark_eV": -0.2}, "I 5p": {"electrons_per_atom": 5.6, "centre_eV": -2.21, "lower_mark_eV": -3.4, "upper_mark_eV": -0.7}}, "shares_within_0.3_eV_of_the_valence_band_top_percent": {"Cu 3d": 59, "I 5p": 39, "the rest": 3}, "shares_within_0.3_eV_of_the_conduction_band_bottom_percent": {"I 5p": 8, "Cu 3d": 1, "the rest": 91}, "shares_of_the_highest_filled_state_percent": {"Cu 3d": 53, "I 5p": 45, "the rest": 2}, "shares_of_the_lowest_empty_state_percent": {"I 5p": 4, "Cu 3d": 2, "the rest": 94}}, "ground_state": {"method": "r²SCAN+rVV10", "program": "our DFT code", "energy_above_hull_meV_per_atom": 26, "magnetic_order": "none"}, "notes_on_the_results": {"notes": ["The highest energy at which Cs 5p holds most of the states is −8.18 eV, and the next band begins 4.00 eV above that.", "The rest of the states lies in shells that aren't named, such as most elements' outer s, or in no orbital, as between the atoms. At the conduction-band bottom it is so large that the named shells are a poor description. Most metals' empty p shells aren't projected on, so their neighbours' counts and shares take in part of that weight."]}, "run_times": {"this_property": ["Our DFT code, r²SCAN+rVV10 single point with density of states (12 atoms, 48 k-points, 384-point k-mesh for the density of states): 81 s on 16 vCPUs (Intel Xeon)."]}}